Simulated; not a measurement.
{"formula": "C20H8S2", "space_group": "P2_1/c", "property": "relaxed structure and formation energy", "method": {"name": "r²SCAN+rVV10", "program": "dft", "known_error": "On molecular and organic crystals with hydrogen in our tests, none with a Hubbard U, it put 14 formation energies 0.1 eV per atom below their measured enthalpies, and made volumes 5% too small, on average. Its competing phases and elements may have used any of our builds. Put on one zero, their energies agreed within 0.13 meV per atom in nine of ten, but about one magnetic run in fifty ended in another state."}, "notes": ["The hull is built from a list of measured and predicted phases of these elements, in the same method. Most of those were relaxed by a learned potential and then loosely by DFT, which in a few left the potential's cell as it was.", "The formation energy leaves out zero-point energy, which matters with so much hydrogen.", "The cohesive energy is relative to free atoms, and not to free molecules.", "An organic compound can lie far above the hull and still keep, since its bonds change only over high barriers.", "The groups are judged by their atoms' distances, and leave out bonds to metals.", "A label such as C1 counts that element's sites, in the structure's order.", "The formation energy is relative to graphite, H₂ molecules and orthorhombic S₈.", "Our list of phases has no other structure of this formula, so none was compared."], "caution": "Some of these results are doubtful; see the notes after them.", "structure": {"cell": {"a": 9.59, "b": 4.321, "c": 16.836, "beta": 116.37}, "sites": [["C", "4e", 0.023, 0.2075, 0.0713], ["C", "4e", 0.0457, 0.0897, 0.641], ["C", "4e", 0.0934, 0.4942, 0.8546], ["C", "4e", 0.1248, 0.6078, 0.4884], ["C", "4e", 0.1471, 0.095, 0.0579], ["C", "4e", 0.2042, 0.0096, 0.6966], ["C", "4e", 0.2412, 0.5958, 0.9143], ["C", "4e", 0.2591, 0.6982, 0.4836], ["C", "4e", 0.3002, 0.1731, 0.1116], ["C", "4e", 0.3281, 0.1232, 0.6829], ["H", "4e", 0.0853, 0.1658, 0.303], ["H", "4e", 0.2303, 0.648, 0.2517], ["H", "4e", 0.3412, 0.511, 0.9069], ["H", "4e", 0.4453, 0.0506, 0.7272], ["S", "4e", 0.4196, 0.5168, 0.5712]], "relaxed_in": "r²SCAN+rVV10", "before_relaxation": {"source": "a measured one from the Crystallography Open Database", "space_group": "P2_1/c", "cell": {"a": 9.659, "b": 4.373, "c": 16.975, "beta": 115.89}, "sites": [["C", "4e", 0.0222, 0.2053, 0.0709], ["C", "4e", 0.0424, 0.095, 0.6397], ["C", "4e", 0.0963, 0.5003, 0.856], ["C", "4e", 0.1255, 0.6082, 0.4886], ["C", "4e", 0.146, 0.0932, 0.0581], ["C", "4e", 0.2013, 0.0181, 0.6955], ["C", "4e", 0.2422, 0.5979, 0.9156], ["C", "4e", 0.2583, 0.6979, 0.4844], ["C", "4e", 0.297, 0.1688, 0.1115], ["C", "4e", 0.3233, 0.1308, 0.6823], ["H", "4e", 0.0885, 0.1352, 0.3105], ["H", "4e", 0.2227, 0.6161, 0.2434], ["H", "4e", 0.3308, 0.5281, 0.9102], ["H", "4e", 0.4255, 0.0735, 0.7209], ["S", "4e", 0.4172, 0.5194, 0.5716]]}}, "values": {"formation_energy_eV_per_atom": 0.074, "energy_above_hull_meV_per_atom": 160, "cohesive_energy_eV_per_atom": 5.89, "band_gap_eV": 2.0, "gap_is_direct": true, "least_direct_gap_eV": 2.0, "density_g_per_cm3": 1.66, "volume_Å3_per_atom": 10.42, "magnetic_order": "none", "covalent_groups_of_non_metals_per_formula_unit": {"C20H8S2": 1}, "dimensions_of_bonding": 0, "is_polar": false, "nearest_neighbours_Å": {"C–H": 1.08, "C–C": 1.38, "C–S": 1.77}, "neighbours": {"C1 and C2": "3 C at 1.39 to 1.43 Å", "C3, C6, C7 and C10": "1 H at 1.08 to 1.09 Å and 2 C at 1.40 to 1.43 Å (C–C–C 120 to 123°)", "C4 and C5": "3 C at 1.38 to 1.40 Å", "C8 and C9": "2 C at 1.38 to 1.42 Å (117° apart) and 1 S at 1.77 Å", "H1, H2, H3 and H4": "1 C at 1.08 to 1.09 Å", "S": "2 C at 1.77 Å (93° apart)"}, "lowest_mixture_of_other_formulas": [{"formula": "C", "share_of_atoms": 0.6}, {"formula": "CH4", "space_group": "I-43m", "share_of_atoms": 0.333, "formation_energy_eV_per_atom": -0.258, "structure_is_from": "the Materials Project"}, {"formula": "S", "share_of_atoms": 0.067}], "energy_above_that_mixture_meV_per_atom": 160}, "measured": ["Measured at 173 K: a = 9.659 Å, b = 4.373 Å, c = 16.975 Å and β = 115.89° (Jiang et al., Journal of the American Chemical Society, 2011; COD 4101605). The relaxed volume is 3.1% smaller. In the measured cell, the relaxed fractional coordinates put every atom but H within 0.06 Å of its measured place, and every H within 0.20 Å. A measured place of H is often rough, above all where it was found with X-rays, which hardly see H and put it too near the atom that it is bonded to.", "Measured: volume 10.75 Å³/atom (173 K, diffraction)."], "notes_on_the_results": {"notes": ["DFT reaches this structure both by itself and after a learned potential has taken the relaxation's first steps. No distortion of lower symmetry was looked for, except any that an order of spins or orbitals brings, so the crystal may be unstable against one.", "The strongest bonds, judged by their lengths, form separate C₂₀H₈S₂ groups, and the shortest contact between those is H–H at 2.38 Å. Between atoms other than H it is C–C at 3.37 Å.", "No moments survive from a start with parallel spins.", "The band gap is direct, at the zone-boundary point k = (0.5, 0.5, −0.5). The valence bands are as high at the zone-boundary point k = (0, 0.5, 0.5), to within 0.01 eV. Here k is in the reciprocal axes of the conventional cell.", "In our tests on crystals of molecules, so narrow a gap in r²SCAN+rVV10 was typically 25 to 40% narrower than HSE06's, which may itself be too narrow."]}, "run_times": {"relaxation_and_ground_state": ["The learned potential PET-MAD, first guess at the structure, which DFT may not use (60 atoms): 39 s on 4 vCPUs (AMD EPYC).", "r²SCAN+rVV10 single point, 2 runs (60 atoms, 16 k-points, spin-polarised): 11 to 14 s each on 16 vCPUs (AMD EPYC).", "r²SCAN+rVV10 relaxation, 5 runs (60 atoms): from 10 s (16 k-points, 2 steps) to 27 s (16 k-points, 12 steps) on 16 vCPUs (AMD EPYC), summing to 83 s.", "r²SCAN+rVV10 single point with band energies, 4 runs (60 atoms, 16 k-points): from 7 s (bands at 10 k-points) to 19 s (bands at 55 k-points) on 16 vCPUs (AMD EPYC), summing to 44 s.", "Together these used 43 vCPU-minutes."]}}